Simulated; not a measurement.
{"formula": "LiNb4O6", "space_group": "Pmmm", "property": "relaxed structure and formation energy", "method": {"name": "r²SCAN", "program": "dft", "known_error": "On oxides and halides in our tests, it missed measured formation enthalpies by 0.07 eV per atom and volumes by 1% on average. Its competing phases and elements may have used any of our builds. Put on one zero, their energies agreed within 0.13 meV per atom in nine of ten, but about one magnetic run in fifty ended in another state."}, "notes": ["A learned potential took the relaxation's first steps, and DFT finished it. No distortion of lower symmetry was looked for, except any that an order of spins or orbitals brings, so the crystal may be unstable against one.", "The hull is built from a list of measured and predicted phases of these elements, in the same method. Most of those were relaxed by a learned potential and then loosely by DFT, which in a few left the potential's cell as it was.", "In our tests the cohesive energies of 22 transition metals missed by 0.4 eV per atom on average, and a compound carries its elements' errors in proportion.", "The states at the Fermi level are averaged over about 0.1 eV.", "A label such as Nb1 counts that element's sites, in the structure's order.", "The formation energy is relative to bcc Li, bcc Nb and O₂ molecules."], "structure": {"cell": {"a": 4.115, "b": 4.156, "c": 8.244}, "sites": [["Li", "1a", 0, 0, 0], ["Nb", "1c", 0, 0, 0.5], ["Nb", "1h", 0.5, 0.5, 0.5], ["Nb", "2r", 0, 0.5, 0.2436], ["O", "1d", 0.5, 0, 0.5], ["O", "1e", 0, 0.5, 0], ["O", "2q", 0, 0, 0.2416], ["O", "2t", 0.5, 0.5, 0.2478]], "relaxed_in": "r²SCAN", "before_relaxation": {"source": "a guess, made by putting other elements into another crystal's structure, and relaxing or resizing it with learned potentials", "space_group": "Pmm2", "cell": {"a": 4.15, "b": 8.219, "c": 4.131}, "sites": [["Li", "1a", 0, 0, 0], ["Nb", "1b", 0, 0.5, 0.0778], ["Nb", "1d", 0.5, 0.5, 0.5772], ["Nb", "2h", 0.5, 0.2437, 0.0784], ["O", "1b", 0, 0.5, 0.5779], ["O", "1c", 0.5, 0, 0.0626], ["O", "2g", 0, 0.2402, 0.0721], ["O", "2h", 0.5, 0.249, 0.5763]]}}, "values": {"formation_energy_eV_per_atom": -2.426, "energy_above_hull_meV_per_atom": 101, "cohesive_energy_eV_per_atom": 6.46, "band_gap_eV": 0.0, "states_at_fermi_level_per_eV_per_atom": 0.25, "unenhanced_sommerfeld_coefficient_mJ_per_K2_per_mol_of_atoms": 0.58, "density_g_per_cm3": 5.59, "volume_Å3_per_atom": 12.82, "magnetic_order": "none", "dimensions_of_bonding": 3, "is_polar": false, "nearest_neighbours_Å": {"Li–O": 1.99, "Nb–O": 2.01}, "neighbours": {"Li": "4 O (2 at 1.99 and 2 at 2.08 Å) [LiO₄ square]", "Nb1 and Nb2": "4 O at 2.06 to 2.13 Å and 8 Nb at 2.92 to 2.96 Å", "Nb3": "5 O (1 at 2.01, 2 at 2.06 and 2 at 2.08 Å), 2 Li at 2.89 Å and 4 Nb (2 at 2.95 and 2 at 2.96 Å) [NbO₅ square pyramid]", "O1": "4 Nb (2 at 2.06 and 2 at 2.08 Å)", "O2": "2 Nb at 2.01 Å and 2 Li at 2.08 Å", "O3": "1 Li at 1.99 Å and 3 Nb (2 at 2.08 and 1 at 2.13 Å)", "O4": "3 Nb (2 at 2.06 and 1 at 2.08 Å)"}, "lowest_mixture_of_other_formulas": [{"formula": "Nb2O3", "space_group": "R-3", "share_of_atoms": 0.455, "formation_energy_eV_per_atom": -2.586, "structure_is_by_analogy": true}, {"formula": "LiNbO2", "space_group": "P6_3/mmc", "share_of_atoms": 0.364, "formation_energy_eV_per_atom": -2.607, "structure_is_from": "the Materials Project"}, {"formula": "NbO", "space_group": "Pm-3m", "share_of_atoms": 0.182, "formation_energy_eV_per_atom": -2.218, "structure_is_from": "the Materials Project"}], "energy_above_that_mixture_meV_per_atom": 101}, "notes_on_the_results": {"notes": ["The crystal's relaxation began in space group Pmm2 with 11 atoms in the primitive cell, and ended within 0.03 Å of the higher symmetry of space group Pmmm.", "Through its 4 O, Li shares edges with 4 Nb, and corners with 2 Li (Li–O–Li 180°) and 2 Nb. Through its 4 O, Nb1 shares corners with 2 Li and 10 Nb (Nb–O–Nb 90 to 180°). Through its 4 O, Nb2 shares corners with 10 Nb (Nb–O–Nb 90 to 180°). Through its 5 O, Nb3 shares edges with 2 Li, and corners with 9 Nb (Nb–O–Nb 90 to 180°).", "No other structure of this formula was found to lie lower.", "No lower state came from starting with parallel or opposed spins."]}, "run_times": {"relaxation_and_ground_state": ["The learned potential PET-MAD, first guess at the structure, which DFT may not use (11 atoms): 14 s on 4 vCPUs (Intel Xeon).", "r²SCAN single point, 17 runs: from 10 s (11 atoms, 128 k-points, light settings) to 48 s (22 atoms, 64 k-points, spin-polarised, light settings) on 4 vCPUs (AMD EPYC), summing to 6.5 min.", "r²SCAN single point, 3 runs (22 atoms, spin-polarised, light settings): from 10 s (75 k-points) to 16 s (72 k-points) on 16 vCPUs (AMD EPYC), summing to 38 s.", "r²SCAN relaxation, 3 runs (11 atoms): from 12 s (294 k-points, 6 steps) to 16 s (600 k-points, 4 steps) on 16 vCPUs (AMD EPYC), summing to 44 s.", "r²SCAN single point with band energies (11 atoms, 320 k-points, bands at 282 k-points): 13 s on 16 vCPUs (AMD EPYC).", "Together these used 52 vCPU-minutes."]}}